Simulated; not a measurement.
{"formula": "Ce8TiS17", "space_group": "C2/m", "property": "effective masses", "method": {"name": "r²SCAN without spin–orbit coupling or phonons, as the bare bands' conductivity masses, averaged over each edge's carriers at 300 K", "program": "The DFT code and BoltzTraP2 26.3.1"}, "notes": ["A carrier's mass is the harmonic mean over directions.", "The distance to the next band is the least at one k-point, among the states within 0.1 eV of the edge.", "The moments are held in their order, which a real crystal may have lost at 300 K. Another order, even of nearly the same energy, can halve or double a heavy mass.", "Values are capped at 50 mₑ. A heavier mass is only rough, and the interpolation's noise can make it far too light.", "Coordinates of k are in the reciprocal axes of the conventional cell.", "The remaining notes are on the crystal's structure and ground state.", "r²SCAN leaves the 4f electron of trivalent Ce at the Fermi level, which can make an insulator a metal. A partly filled 4f shell has several states in r²SCAN, and a calculation can end in one that is up to 0.1 eV per atom above the lowest.", "Beside the open 4f shell of trivalent Ce, Eu or Yb, the gap in r²SCAN usually opens at the 4f levels, and was 4 to 8 times too narrow in our tests on five oxides.", "r²SCAN can choose the wrong magnetic order, or give one to a crystal that really has none."], "caution": "Some of these results are doubtful; see the notes after them.", "structure": {"cell": {"a": 13.394, "b": 8.578, "c": 10.578, "beta": 100.67}, "sites": [["Ce", "4i", 0.2067, 0, 0.4583], ["Ce", "4i", 0.3167, 0, 0.9776], ["Ce", "8j", 0.0584, 0.2464, 0.7037], ["Ti", "2a", 0, 0, 0], ["S", "2c", 0, 0, 0.5], ["S", "4i", 0.0596, 0, 0.2256], ["S", "4i", 0.2074, 0, 0.7206], ["S", "4i", 0.3021, 0, 0.2459], ["S", "4i", 0.4803, 0, 0.8305], ["S", "8j", 0.1274, 0.3022, 0.4669], ["S", "8j", 0.1288, 0.1897, 0.9714]], "relaxed_in": "r²SCAN", "starting_structure": "a guess, made by putting other elements into another crystal's structure, and relaxing or resizing it with learned potentials"}, "values": {"electron_mass_mₑ": "over 50", "electron_masses_by_direction_mₑ": {"at 18° from the normal to the bc plane": "over 50", "along b": "over 50", "at 18° from c": "over 50"}, "electron_density_of_states_mass_mₑ": 21, "effective_density_of_conduction_states_at_300_K_per_cm3": 2.3e+21, "conduction_bottom_at": "zone-boundary point k = (0.5, 0.5, 0)", "distance_to_the_next_conduction_band_of_its_spin_eV": 0.09, "hole_mass_mₑ": "over 50", "hole_masses_by_direction_mₑ": {"along b": "over 50", "at 15° from a": "over 50", "at 15° from the normal to the ab plane": "over 50"}, "hole_density_of_states_mass_mₑ": 18, "effective_density_of_valence_states_at_300_K_per_cm3": 1.9e+21, "valence_top_at": "zone-boundary point k = (0.5, 0.5, 0)", "distance_to_the_next_valence_band_of_its_spin_eV": 0.29}, "ground_state": {"method": "r²SCAN", "program": "dft", "energy_above_hull_meV_per_atom": 13, "magnetic_order": "antiferromagnetic"}, "notes_on_the_results": {"notes": ["The conduction band comes within 0.02 eV of its bottom at a point near k = (0.01, 0.38, 0.13) too.", "Electrons, whose edge lies at the zone-boundary point k = (0.5, 0.5, 0): 260 mₑ at 18° from the normal to the bc plane, 330 along b and 370 at 18° from c, with a harmonic mean of 310. Their band comes within 0.02 eV of that edge at a point near k = (0.01, 0.38, 0.13), where the gap counts as direct. Their density-of-states mass, with all bands and valleys, is 20.6 mₑ. At the edge's own wavevector, the next band of its spin lies 0.12 eV higher. Among the states within 0.1 eV of the edge, that vertical distance falls to about 0.09 eV.", "The valence band comes within 0.02 eV of its top at a point near k = (0.01, 0.38, 0.13) too.", "Holes, whose edge lies at the zone-boundary point k = (0.5, 0.5, 0): 84 mₑ along b, 300 at 15° from a and 530 at 15° from the normal to the ab plane, with a harmonic mean of 170. Their band comes within 0.02 eV of that edge at a point near k = (0.01, 0.38, 0.13), where the gap counts as direct. Their density-of-states mass, with all bands and valleys, is 17.8 mₑ. At the edge's own wavevector, the next band of its spin lies 0.63 eV lower. Among the states within 0.1 eV of the edge, that vertical distance falls to about 0.29 eV.", "HSE06 puts the conduction bottom at zone-boundary point k = (1, 0, 0), so the electrons' masses may differ from these.", "HSE06 puts the valence top at Γ, so the holes' masses may differ from these.", "The conduction band may be cerium's 4f, which r²SCAN misplaces.", "The remaining notes are on the crystal's structure and ground state.", "In its magnetic order, a distortion shifts atoms by up to 0.03 Å, which is averaged out in the structure that is given."], "on_the_method": {"known_error": "We have no test on magnets or on bands as narrow as its electrons' and holes', whose masses depend strongly on the functional, and whose real carriers often hop as small polarons."}}, "run_times": {"this_property": ["r²SCAN single point with band energies, 8 runs (26 atoms, 72 k-points, spin-polarised): from 2.6 min (bands at 2 k-points) to 9.5 min (bands at 160 k-points) on 16 vCPUs (Intel Xeon), summing to 44 min.", "BoltzTraP2, band interpolation and Boltzmann transport (26 atoms, 58 bands, 108 irreducible k-points): 13 s on 4 vCPUs (AMD EPYC).", "Together these used 12 vCPU-hours."]}}